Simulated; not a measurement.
{"formula": "Ba3CaTc2N6", "space_group": "P-3m1", "property": "refractive index and optical absorption", "method": {"name": "r²SCAN by independent particles, moved to HSE06's gap, without excitons, local fields, phonons or spin–orbit coupling", "program": "dft", "known_error": "In our tests on 54 crystals with direct gaps over 1.2 eV, it missed the refractive index measured below the gap by 3% on average, while Abbe numbers were about a quarter too high, and absorption near the edge was often only half the measured."}, "notes": ["The onsets share the error of HSE06's gap. In our tests on 150 semiconductors to which it gave 1 to 4 eV, HSE06 missed the measured gap by 0.3 eV on average, and was up to about 1 eV too narrow in ionic ones.", "The remaining notes are on the crystal's structure and ground state.", "The gap in r²SCAN is typically 20 to 30% too narrow, by our tests."], "caution": "Some of these results are doubtful; see the notes after them.", "structure": {"cell": {"a": 6.249, "c": 7.242}, "sites": [["Ba", "1a", 0, 0, 0], ["Ba", "2d", "1/3", "2/3", 0.299], ["Ca", "1b", 0, 0, 0.5], ["Tc", "2d", "1/3", "2/3", 0.7639], ["N", "6i", 0.1733, 0.8267, 0.7147]], "relaxed_in": "r²SCAN", "starting_structure": "a calculated one from the Alexandria database"}, "values": {"refractive_index_at_long_wavelengths": 2.4, "electronic_permittivity": 5.77, "refractive_index_at_589_nm": 2.62, "refractive_index_at_589_nm_by_polarisation": {"across c": 2.67, "along c": 2.5}, "birefringence_at_long_wavelengths": 0.172, "birefringence_at_589_nm": 0.173, "abbe_number": null, "onset_of_direct_absorption_at_1_per_μm_eV": 2.38, "onset_above_band_gap_eV": 0.37, "onset_of_direct_absorption_at_10_per_μm_eV": 2.99, "direct_absorption_at_589_nm_per_μm": 0.51, "efficiency_of_an_ideal_solar_cell_0.5_μm_thick_by_direct_absorption_percent": 14.9}, "ground_state": {"method": "r²SCAN", "program": "dft", "energy_above_hull_meV_per_atom": 0, "magnetic_order": "none"}, "notes_on_the_results": {"notes": ["Every transition is moved up by 0.78 eV, which makes the least direct gap 2.07 eV, as in HSE06. The band gap in HSE06 is 2.01 eV, and without phonons nothing is absorbed between the two.", "The transition across r²SCAN's least direct gap, at A, is weak: its Kane energy 2|p|²/m is 0.12 eV, as a mean over polarisations (0.17 across c and 0.00 along c). That is summed over the 2 transitions within about 0.03 eV of the lowest. The first transition at that point whose mean Kane energy is 1 eV or more lies 1.76 eV higher.", "Direct absorption that is under 1 per μm, but can still matter in a thick piece, begins at the least direct gap of 2.07 eV.", "Some polarisation reaches 1 per μm at 2.35 eV, and at 2.56 eV all of them do, a spread of 0.21 eV. By axis, it is first reached at 2.56 eV across c and 2.35 eV along c.", "Up to 9 eV, the mean ε₂, smoothed by 0.1 eV, has peaks of 7.9 at 4.5 eV, 6.8 at 5.5 eV, 4.7 at 7.9 eV and 5.1 at 8.7 eV.", "Light of 589 nm lies above the direct gap, so the index there is the real part of a complex one, which we haven't tested and which can change fast with the wavelength. The mean index rises by 0.2002 from 656 to 486 nm, for an Abbe number of 8.1, which doesn't count, since the crystal absorbs at or near those wavelengths.", "Sunlight (AM1.5G) offers 14.3 mA/cm² above the band gap of 2.01 eV, of which a film 500 nm thick on a mirror, with no reflection at its front, absorbs 9.5 by direct transitions. With only the radiative loss of a perfect absorber with that gap, a film's efficiency would be 14.9%."]}, "run_times": {"this_property": ["HSE06 single point (12 atoms, 72 k-points): 25 s on 16 vCPUs (Intel Xeon).", "r²SCAN single point with independent-particle optics (12 atoms, 100 k-points, 128 bands, k·p interpolation between the k-points): 59 s on 4 vCPUs (Intel Xeon).", "r²SCAN single point with independent-particle optics (12 atoms, 100 k-points, 1 k-point for the optics, 48 empty bands): 19 s on 4 vCPUs (Intel Xeon).", "Together these used 12 vCPU-minutes."]}}